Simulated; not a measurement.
{"formula": "V3Zn2C", "space_group": "P4_132", "property": "orbital make-up of the electronic states", "method": {"name": "r²SCAN, with Löwdin's projections of the states", "program": "our DFT code", "known_error": "In our tests on 61 crystals, our DFT code and VASP agreed within 0.05 eV on a centre and 1 point on a share nine times in ten, but another choice of orbitals often changes a share by 10 to 60% of itself, and typically moves a centre by 0.1 eV, or by 0.3 for an early metal's d and 0.7 for a metal's p."}, "notes": ["Our DFT code projects the states on free atoms' orbitals, made orthogonal by Löwdin's method, and our own script averages over energy, so counts and shares are approximate.", "A shell's centre is the mean energy of the middle 80% of its filled states, over all its element's atoms, and its marks are the means around their 10% and 90% points. Its count includes its share of the bonds, so a formally empty shell has one too.", "In our tests against measurement (in arXiv:1505.05245 and arXiv:2007.11150), r²SCAN put the d states of Zn and Cd 1.6 to 3.2 eV too high.", "Energies are from the Fermi level, and states are counted down to −17 eV. A shell may have gaps between its marks, so its centre is a mean and needn't be a level. Weight in a distant band can pull a mark far out, and the centre too.", "Densities of states are of both spins, and are converged to about 5%, except beside narrow peaks and in dips. Those at the Fermi level are averaged over about 0.1 eV, so beside a steep edge they take in its tail.", "The rest of the states lies in shells that aren't named, such as most elements' outer s, or in no orbital, as between the atoms. Most metals' empty p shells aren't projected on, so their neighbours' counts and shares take in part of that weight."], "structure": {"cell": {"a": 6.583}, "sites": [["V", "12d", 0.125, 0.2118, 0.4618], ["Zn", "8c", 0.0722, 0.0722, 0.0722], ["C", "4a", 0.375, 0.375, 0.375]], "relaxed_in": "r²SCAN", "starting_structure": "a calculated one from the Alexandria database"}, "values": {"filled_shells": {"V 3d": {"electrons_per_atom": 4.0, "centre_eV": -1.71, "lower_mark_eV": -5.2, "upper_mark_eV": -0.3}, "Zn 3d": {"electrons_per_atom": 9.9, "centre_eV": -7.25, "lower_mark_eV": -7.8, "upper_mark_eV": -6.6}, "C 2p": {"electrons_per_atom": 3.4, "centre_eV": -3.81, "lower_mark_eV": -5.7, "upper_mark_eV": -2.1}}, "states_at_the_fermi_level_per_eV_per_atom": 0.5, "mean_states_per_eV_per_atom_in_ranges_from_the_fermi_level": {"−1.5 to 0 eV": 0.92, "−0.3 to 0 eV": 0.72, "0 to 0.3 eV": 0.43, "0 to 1.5 eV": 0.57}, "shares_at_the_fermi_level_percent": {"V 3d": 85, "C 2p": 2, "Zn 3d": 1, "the rest": 11}, "states_at_the_fermi_level_per_eV_per_atom_of_its_element": {"V 3d": 0.85, "Zn 3d": 0.022, "C 2p": 0.067}}, "ground_state": {"method": "r²SCAN", "program": "our DFT code", "energy_above_hull_meV_per_atom": 9, "magnetic_order": "none"}, "notes_on_the_results": {"notes": ["Within 1.5 eV of the Fermi level the density of states, per eV and atom and averaged over about 0.1 eV, is highest (1.33) at the upper end of that range. Within 1.5 eV of the Fermi level it is lowest (0.21) at +0.40 eV."]}, "run_times": {"this_property": ["Our DFT code, r²SCAN single point with density of states (24 atoms, 6×6×6 k-mesh, 10×10×10 k-mesh for the density of states): 45 s on 16 vCPUs (AMD EPYC)."]}}